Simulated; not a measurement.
{"formula": "Nb2Rh3Pt3", "space_group": "Pmmm", "property": "relaxed structure and formation energy", "method": {"name": "r²SCAN", "program": "dft", "known_error": "On alloys and other crystals with few anions or none in our tests, it missed measured formation enthalpies by 0.05 eV per atom and volumes by 1.5% on average. Its competing phases and elements may have used any of our builds. Put on one zero, their energies agreed within 0.13 meV per atom in nine of ten, but about one magnetic run in fifty ended in another state."}, "notes": ["A learned potential took the relaxation's first steps, and DFT finished it. No distortion of lower symmetry was looked for, except any that an order of spins or orbitals brings, so the crystal may be unstable against one.", "The values with spin–orbit coupling rest on a further run, with no atom moved. All the others leave it out.", "The hull is built from a list of measured and predicted phases of these elements, in the same method. Most of those were relaxed by a learned potential and then loosely by DFT, which in a few left the potential's cell as it was.", "In our tests the cohesive energies of 22 transition metals missed by 0.4 eV per atom on average, and a compound carries its elements' errors in proportion.", "The states at the Fermi level are averaged over about 0.1 eV.", "A label such as Rh1 counts that element's sites, in the structure's order.", "The formation energy is relative to bcc Nb, fcc Rh and fcc Pt.", "Our list of phases has no other structure of this formula, so none was compared."], "structure": {"cell": {"a": 3.919, "b": 3.966, "c": 7.73}, "sites": [["Nb", "2q", 0, 0, 0.2442], ["Rh", "1b", 0.5, 0, 0], ["Rh", "1d", 0.5, 0, 0.5], ["Rh", "1e", 0, 0.5, 0], ["Pt", "1g", 0, 0.5, 0.5], ["Pt", "2t", 0.5, 0.5, 0.2482]], "relaxed_in": "r²SCAN", "before_relaxation": {"source": "a calculated one from the Alexandria database", "space_group": "Pmmm", "cell": {"a": 3.95, "b": 4.004, "c": 7.798}, "sites": [["Nb", "2q", 0, 0, 0.2447], ["Rh", "1b", 0.5, 0, 0], ["Rh", "1d", 0.5, 0, 0.5], ["Rh", "1e", 0, 0.5, 0], ["Pt", "1g", 0, 0.5, 0.5], ["Pt", "2t", 0.5, 0.5, 0.2483]]}}, "values": {"formation_energy_eV_per_atom": -0.662, "energy_above_hull_meV_per_atom": 6, "cohesive_energy_eV_per_atom": 6.44, "band_gap_eV": 0.0, "states_at_fermi_level_per_eV_per_atom": 0.5, "unenhanced_sommerfeld_coefficient_mJ_per_K2_per_mol_of_atoms": 1.18, "density_g_per_cm3": 14.92, "volume_Å3_per_atom": 15.02, "magnetic_order": "none", "formation_energy_with_spin_orbit_eV_per_atom": -0.656, "band_gap_with_spin_orbit_eV": 0.0, "states_at_fermi_level_with_spin_orbit_per_eV_per_atom": 0.52, "dimensions_of_bonding": 3, "is_polar": false, "nearest_neighbours_Å": {"Nb–Rh": 2.72, "Rh–Pt": 2.74, "Pt–Pt": 2.76}, "neighbours": {"Nb": "6 Rh (2 at 2.72, 2 at 2.74 and 2 at 2.78 Å) and 6 Pt (4 at 2.79 and 2 at 2.80 Å) [cuboctahedron]", "Rh1": "4 Nb at 2.72 Å, 4 Pt at 2.76 Å and 4 Rh at 2.79 Å [cuboctahedron]", "Rh2": "8 Pt (4 at 2.78 and 4 at 2.79 Å) and 4 Nb at 2.78 Å [cuboctahedron]", "Rh3": "4 Nb at 2.74 Å, 4 Pt at 2.74 Å and 4 Rh at 2.79 Å [cuboctahedron]", "Pt1": "4 Pt at 2.76 Å, 4 Rh at 2.79 Å and 4 Nb at 2.80 Å [cuboctahedron]", "Pt2": "6 Rh (2 at 2.74, 2 at 2.76 and 2 at 2.78 Å), 2 Pt at 2.76 Å and 4 Nb at 2.79 Å [cuboctahedron]"}, "shortest_distances_of_other_pairs_Å": {"Nb–Nb": 3.78}, "lowest_mixture_of_other_formulas": [{"formula": "NbRh2Pt", "space_group": "P4/mmm", "share_of_atoms": 0.75, "formation_energy_eV_per_atom": -0.649, "structure_is_from": "OQMD"}, {"formula": "NbPt3", "space_group": "Pmmn", "share_of_atoms": 0.25, "formation_energy_eV_per_atom": -0.724, "structure_is_from": "the Materials Project"}], "energy_above_that_mixture_meV_per_atom": 6}, "notes_on_the_results": {"notes": ["No lower state came from starting with parallel or opposed spins."]}, "run_times": {"relaxation_and_ground_state": ["The learned potential PET-MAD, first guess at the structure, which DFT may not use (8 atoms): 13 s on 4 vCPUs (AMD EPYC).", "r²SCAN single point, 11 runs (8 atoms): from 9 s (294 k-points, light settings) to 20 s (800 k-points) on 4 vCPUs (AMD EPYC), summing to 2.6 min.", "r²SCAN single point, 2 runs (16 atoms, spin-polarised, light settings): 19 s (160 k-points) and 20 s (150 k-points) on 16 vCPUs (AMD EPYC).", "r²SCAN relaxation (8 atoms, 320 k-points, 4 steps): 10 s on 16 vCPUs (AMD EPYC).", "r²SCAN single point with band energies (8 atoms, 392 k-points, bands at 330 k-points): 11 s on 16 vCPUs (Intel Xeon).", "r²SCAN single point with density of states (8 atoms, 144 k-points, 1,152-point k-mesh for the density of states): 22 s on 4 vCPUs (AMD EPYC).", "r²SCAN+SOC single point with density of states (8 atoms, 144 k-points, 1,152-point k-mesh for the density of states): 27 s on 16 vCPUs (AMD EPYC).", "Together these used 36 vCPU-minutes."]}}